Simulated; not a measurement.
{"formula": "MnSb2O4", "space_group": "P4_2/mbc", "property": "band gap and magnetic moments under pressure", "method": {"name": "r²SCAN+U (U = 1.7 eV on Mn), from cells of slightly less and more volume with the shape and atoms relaxed, at 0 K", "program": "dft", "known_error": "In our tests of r²SCAN on nine mostly stiff crystals without moments, the gap's dE/d ln V was on average 1.0 eV from the measured one and its dE/dP 7 meV per GPa, though a soft crystal's error per GPa can be many times that, and those tests say nothing of a magnet's slopes."}, "notes": ["The slopes leave out spin–orbit coupling, which can change them.", "The remaining notes are on the crystal's structure and ground state.", "In our tests on oxides of divalent Mn or Ni, the gap in r²SCAN with a U was mostly too narrow, by up to 1.8 eV.", "r²SCAN+U can choose the wrong magnetic order, or give one to a crystal that really has none."], "structure": {"cell": {"a": 8.763, "c": 6.007}, "sites": [["Mn", "4d", 0, 0.5, 0.25], ["Sb", "8h", 0.1676, 0.18, 0], ["O", "8g", 0.18, 0.68, 0.25], ["O", "8h", 0.1438, 0.3999, 0]], "relaxed_in": "r²SCAN+U (U = 1.7 eV on Mn)", "starting_structure": "a calculated one from the Materials Project"}, "values": {"gap_slope_with_pressure_meV_per_GPa": -31.1, "gap_slope_with_log_volume_eV": 1.47, "least_direct_gap_slope_with_log_volume_eV": 1.41, "log_moment_slope_with_log_volume": 0.06, "hydrostatic_bulk_modulus_GPa": 47.2}, "ground_state": {"method": "r²SCAN+U", "program": "dft", "energy_above_hull_meV_per_atom": 0, "band_gap_eV": 1.89, "band_gap_with_spin_orbit_eV": 1.88, "magnetic_order": "antiferromagnetic"}, "notes_on_the_results": {"notes": ["With 2% less and more volume (steps of 0.02 in ln V), and the shape and atoms relaxed, in the same magnetic order, the pressure changes by +0.98 and −0.91 GPa, which is a bulk modulus of 47.2 GPa. Each 1% of volume changes a by 0.38% and c by 0.24%.", "The r²SCAN+U gap changes by −26 meV when squeezed and by +33 meV when stretched, so dE/d ln V is 1.47 eV and dE/dP is −31.1 meV per GPa.", "The least direct gap changes by −25 meV when squeezed and by +32 meV when stretched, so its dE/d ln V is 1.41 eV and its dE/dP is −30.0 meV per GPa.", "The integral of the spin density's size, which is 0.69 μB per atom, changes by −0.13% when squeezed and by +0.13% when stretched, so d ln m/d ln V is 0.06."]}, "run_times": {"this_property": ["r²SCAN+U relaxation in a fixed cell, 5 runs (28 atoms, 90 k-points, spin-polarised): from 47 s (2 steps) to 2.3 min (6 steps) on 16 vCPUs (AMD EPYC), summing to 7.4 min.", "r²SCAN+U single point with band energies, 3 runs (28 atoms, 90 k-points, bands at 31 k-points, spin-polarised): 48 to 58 s each on 16 vCPUs (AMD EPYC), summing to 2.7 min.", "Together these used 2.7 vCPU-hours."]}}